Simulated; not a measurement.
{"formula": "Mo3Ni2Pt4", "space_group": "C2/m", "property": "relaxed structure and formation energy", "method": {"name": "r²SCAN", "program": "dft", "known_error": "On alloys and other crystals with few anions or none in our tests, it missed measured formation enthalpies by 0.05 eV per atom and volumes by 1.5% on average. Its competing phases and elements may have used any of our builds. Put on one zero, their energies agreed within 0.13 meV per atom in nine of ten, but about one magnetic run in fifty ended in another state."}, "notes": ["A learned potential took the relaxation's first steps, and DFT finished it. No distortion of lower symmetry was looked for, except any that an order of spins or orbitals brings, so the crystal may be unstable against one.", "The values with spin–orbit coupling rest on a further run, with no atom moved. All the others leave it out.", "The hull is built from a list of measured and predicted phases of these elements, in the same method. Most of those were relaxed by a learned potential and then loosely by DFT, which in a few left the potential's cell as it was.", "In our tests the cohesive energies of 22 transition metals missed by 0.4 eV per atom on average, and a compound carries its elements' errors in proportion.", "The states at the Fermi level are averaged over about 0.1 eV.", "A label such as Mo1 counts that element's sites, in the structure's order.", "The formation energy is relative to bcc Mo, ferromagnetic fcc Ni and fcc Pt.", "Our list of phases has no other structure of this formula, so none was compared."], "values": {"formation_energy_eV_per_atom": -0.211, "energy_above_hull_meV_per_atom": 80, "cohesive_energy_eV_per_atom": 5.65, "band_gap_eV": 0.0, "states_at_fermi_level_per_eV_per_atom": 0.82, "unenhanced_sommerfeld_coefficient_mJ_per_K2_per_mol_of_atoms": 1.94, "density_g_per_cm3": 15.35, "volume_Å3_per_atom": 14.25, "magnetic_order": "none", "formation_energy_with_spin_orbit_eV_per_atom": -0.209, "band_gap_with_spin_orbit_eV": 0.0, "states_at_fermi_level_with_spin_orbit_per_eV_per_atom": 0.81, "dimensions_of_bonding": 3, "is_polar": false, "nearest_neighbours_Å": {"Ni–Pt": 2.63, "Mo–Pt": 2.64, "Pt–Pt": 2.69}, "neighbours": {"Mo1": "8 Pt (2 at 2.69, 4 at 2.71 and 2 at 2.73 Å) and 4 Ni at 2.69 Å [cuboctahedron]", "Mo2": "6 Pt at 2.64 to 2.78 Å, 3 Mo (2 at 2.64 and 1 at 2.92 Å) and 3 Ni (2 at 2.70 and 1 at 2.74 Å) [cuboctahedron]", "Ni": "7 Pt at 2.63 to 2.86 Å and 5 Mo (2 at 2.69, 2 at 2.70 and 1 at 2.74 Å) [cuboctahedron]", "Pt1": "3 Ni (2 at 2.63 and 1 at 2.86 Å), 6 Mo at 2.64 to 2.78 Å and 3 Pt (2 at 2.73 and 1 at 2.81 Å) [cuboctahedron]", "Pt2": "4 Pt (2 at 2.69 and 2 at 2.73 Å), 4 Mo (3 at 2.71 and 1 at 2.73 Å) and 4 Ni (3 at 2.72 and 1 at 2.73 Å) [cuboctahedron]"}, "shortest_distances_of_other_pairs_Å": {"Ni–Ni": 3.79}, "lowest_mixture_of_other_formulas": [{"formula": "MoNi2Pt", "space_group": "Pnma", "share_of_atoms": 0.444, "formation_energy_eV_per_atom": -0.192, "structure_is_by_analogy": true}, {"formula": "MoPt2", "space_group": "Immm", "share_of_atoms": 0.333, "formation_energy_eV_per_atom": -0.387, "structure_is_from": "the Materials Project"}, {"formula": "MoPt", "space_group": "Pmma", "share_of_atoms": 0.222, "formation_energy_eV_per_atom": -0.348, "structure_is_from": "the Materials Project"}], "energy_above_that_mixture_meV_per_atom": 80}, "structure": {"cell": {"a": 8.67, "b": 3.792, "c": 8.182, "beta": 107.54}, "sites": [["Mo", "2a", 0, 0, 0], ["Mo", "4i", 0.3235, 0, 0.4393], ["Ni", "4i", 0.3408, 0, 0.7793], ["Pt", "4i", 0.0047, 0, 0.3298], ["Pt", "4i", 0.3302, 0, 0.1099]], "relaxed_in": "r²SCAN", "before_relaxation": {"source": "a calculated one from the Alexandria database", "space_group": "C2/m", "cell": {"a": 8.742, "b": 3.831, "c": 8.243, "beta": 107.67}, "sites": [["Mo", "2a", 0, 0, 0], ["Mo", "4i", 0.3248, 0, 0.4396], ["Ni", "4i", 0.3396, 0, 0.7785], ["Pt", "4i", 0.0054, 0, 0.3304], ["Pt", "4i", 0.3306, 0, 0.1099]]}}, "notes_on_the_results": {"notes": ["No lower state came from starting with parallel or opposed spins."]}, "run_times": {"relaxation_and_ground_state": ["The learned potential PET-OMat, first guess at the structure, which DFT may not use (9 atoms): 7 s on 4 vCPUs (AMD EPYC).", "r²SCAN single point, 16 runs (9 atoms): from 14 s to 76 s (both of those: 240 k-points, spin-polarised, light settings) on 4 vCPUs, summing to 11 min.", "r²SCAN single point, 5 runs: from 7 s (9 atoms, 675 k-points) to 43 s (18 atoms, 144 k-points, spin-polarised, light settings) on 16 vCPUs, summing to 2.3 min.", "r²SCAN relaxation (9 atoms, 300 k-points, 6 steps): 20 s on 16 vCPUs (Intel Xeon).", "r²SCAN single point with band energies (9 atoms, 384 k-points, bands at 467 k-points): 17 s on 16 vCPUs (Intel Xeon).", "r²SCAN single point with density of states (9 atoms, 144 k-points, 1,152-point k-mesh for the density of states): 19 s on 16 vCPUs (Intel Xeon).", "r²SCAN+SOC single point with density of states (9 atoms, 144 k-points, 1,152-point k-mesh for the density of states): 24 s on 16 vCPUs (AMD EPYC).", "Together these used 1.7 vCPU-hours."]}}